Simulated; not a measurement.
{"formula": "Ba3Th2UN6", "space_group": "C2/m", "property": "electric field gradients and quadrupole couplings", "method": {"name": "r²SCAN", "program": "dft", "known_error": "In our tests on 74 crystals, none a known magnet or with a U, 83 quadrupole couplings lay typically 10% from the measured ones, but small ones can be far off, and in four salts with nearly degenerate d orbitals Fe's Mössbauer splittings were mostly 1.6 to 3 times too large."}, "notes": ["The gradients are for atoms at rest. Vzz is the tensor's principal value of largest size. A coupling is the size of eQVzz/h, for the isotope's tabulated quadrupole moment Q (Stone, IAEA, INDC(NDS)-0833, 2021). A site's number counts its element's sites in the structure's order.", "Spin–orbit coupling is left out, which can move the gradients at and beside Th and U. In our tests it moved some heavy elements' by next to nothing, and Bi's in Bi₂Se₃ by over half.", "We haven't compared a gradient at Th with measurement, so the known error doesn't cover it.", "The gradients are those of the magnetic state, whose order, uneven filling of the orbitals or slight distortion can give a site a gradient or an asymmetry that the structure's symmetry forbids. Where it makes a site's atoms differ, the largest is given. An NQR line leaves out the hyperfine field of that order, which would split it.", "The remaining notes are on the crystal's structure and ground state.", "A partly filled 5f shell has several states in r²SCAN, and a calculation can end in one that is up to 0.1 eV per atom above the lowest, with another gap and another ranking of the magnetic orders. In our tests, r²SCAN's volumes for metals with moments on uranium ran from 4% too small to 7% too large. In our tests against measurement, r²SCAN bound U₂N₃ too strongly, by 0.12 to 0.15 eV per atom, though it had UN's formation energy right.", "DFT can miss strong correlation in the 5f bands of uranium, so the real states at the Fermi level may be quite different.", "r²SCAN can give a metal moments that are too large, or that the real one lacks, and can choose the wrong order."], "caution": "Some of these results are doubtful; see the notes after them.", "values": {"sites": {"Ba1": {"Vzz_1e21_V_per_m2": -24.6, "asymmetry": 0.0, "isotope": "137Ba", "quadrupole_coupling_size_MHz": 140, "highest_NQR_line_MHz": 70.1}, "Ba2": {"Vzz_1e21_V_per_m2": -22.9, "asymmetry": 0.04, "isotope": "137Ba", "quadrupole_coupling_size_MHz": 130, "highest_NQR_line_MHz": 65.2}, "Th": {"Vzz_1e21_V_per_m2": 54.6, "asymmetry": 0.01, "isotope": "229Th", "quadrupole_coupling_size_MHz": 4106, "highest_NQR_line_MHz": 1232}, "U": {"Vzz_1e21_V_per_m2": null}, "N1": {"Vzz_1e21_V_per_m2": 1.06, "asymmetry": 0.05, "Vzz_axis": "along c", "isotope": "14N", "quadrupole_coupling_size_MHz": 0.525, "highest_NQR_line_MHz": 0.401}, "N2": {"Vzz_1e21_V_per_m2": 1.14, "asymmetry": 0.05, "Vzz_axis": "at 45° to its shortest bond (to U)", "isotope": "14N", "quadrupole_coupling_size_MHz": 0.564, "highest_NQR_line_MHz": 0.43}}}, "structure": {"cell": {"a": 6.404, "b": 11.08, "c": 6.77, "beta": 108.36}, "sites": [["Ba", "2a", 0, 0, 0], ["Ba", "4g", 0, 0.3339, 0], ["Th", "4h", 0, 0.1667, 0.5], ["U", "2d", 0, 0.5, 0.5], ["N", "4i", 0.2493, 0, 0.6857], ["N", "8j", 0.2164, 0.3445, 0.6821]], "relaxed_in": "r²SCAN", "starting_structure": "a calculated one from the Alexandria database"}, "ground_state": {"method": "r²SCAN", "program": "dft", "energy_above_hull_meV_per_atom": 0, "magnetic_order": "antiferromagnetic", "kind_of_order_is_decided_in_this_method": false}, "notes_on_the_results": {"notes": ["In 10²¹ V/m², Vzz comes out as +39.8 (asymmetry 0.07) at U. That isn't given as a value, since the f shell may be partly filled, and this calculation can't be relied on for which of its orbitals are filled.", "By Löwdin's projections, N1's p orbital along the axis of Vzz holds 1.34 electrons, and the two across it 1.37 each on average; N2's p orbital along the axis of Vzz holds 1.34 electrons, and the two across it 1.37 each on average. These counts move charge from anions to cations, so they compare only between sites with like neighbours, and to about 0.03 electron. In our tests an imbalance of under 0.2 electron followed the gradient poorly.", "At Ba1, Ba2 and Th, a coarser mesh of k-points may change the gradient by up to a quarter, or by 0.04 × 10²¹ V/m² where it is small.", "The remaining notes are on the crystal's structure and ground state.", "The ground state's moments on uranium are the spins alone, without the orbital moments that spin–orbit coupling brings. The real moments on uranium, and their order, may be quite different, and in many such metals they vanish.", "The magnetic order is undecided, since the lowest states are too close to rank with confidence."]}, "run_times": {"this_property": ["r²SCAN single point with electric field gradients, 2 runs (24 atoms, spin-polarised): 82 s (432 k-points) and 84 s (216 k-points) on 16 vCPUs.", "r²SCAN single point (24 atoms, 256 k-points, spin-polarised): 1.9 min on 16 vCPUs (Intel Xeon).", "Together these used 74 vCPU-minutes."]}}